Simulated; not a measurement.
{"formula": "TaZn2Al", "space_group": "P4/mmm", "property": "electric field gradients and quadrupole couplings", "method": {"name": "r²SCAN", "program": "dft", "known_error": "In our tests on 74 crystals, 83 quadrupole couplings of various elements lay typically 10% from the measured ones, and within 25% four times in five, though small ones can be far off."}, "notes": ["The gradients are for atoms at rest. Vzz is the tensor's principal value of largest size. A coupling is the size of eQVzz/h, for the isotope's tabulated quadrupole moment Q (Stone, IAEA, INDC(NDS)-0833, 2021).", "Spin–orbit coupling is left out, which can move the gradients at and beside Ta. In our tests it moved some heavy elements' by next to nothing, and Bi's in Bi₂Se₃ by over half."], "caution": "Some of these results are doubtful; see the notes after them.", "structure": {"cell": {"a": 3.889, "c": 3.941}, "sites": [["Ta", "1a", 0, 0, 0], ["Zn", "2e", 0, 0.5, 0.5], ["Al", "1c", 0.5, 0.5, 0]], "relaxed_in": "r²SCAN", "starting_structure": "a calculated one, made by putting other elements into a structure from the Materials Project or the Crystallography Open Database and relaxing it with the learned potential PET-OMat"}, "values": {"sites": {"Ta": {"Vzz_1e21_V_per_m2": -1.65, "asymmetry": 0.0, "isotope": "181Ta", "quadrupole_coupling_size_MHz": 126, "highest_NQR_line_MHz": 27.1}, "Zn": {"Vzz_1e21_V_per_m2": 6.33, "asymmetry": 0.09, "isotope": "67Zn", "quadrupole_coupling_size_MHz": 18.7, "highest_NQR_line_MHz": 5.59}, "Al": {"Vzz_1e21_V_per_m2": 3.41, "asymmetry": 0.0, "Vzz_axis": "along c", "isotope": "27Al", "quadrupole_coupling_size_MHz": 12.1, "highest_NQR_line_MHz": 3.63}}}, "ground_state": {"method": "r²SCAN", "program": "dft", "energy_above_hull_meV_per_atom": 43, "magnetic_order": "none"}, "notes_on_the_results": {"notes": ["By Löwdin's projections, Al's p orbital along the axis of Vzz holds 0.90 electrons, and the two across it 0.98 each on average. These counts move charge from anions to cations, so they compare only between sites with like neighbours, and to about 0.03 electron. In our tests an imbalance of under 0.2 electron followed the gradient poorly.", "At Ta and Zn, a coarser mesh of k-points may change the gradient by up to a quarter, or by 0.04 × 10²¹ V/m² where it is small."]}, "run_times": {"this_property": ["r²SCAN single point with electric field gradients (4 atoms, 16,000 k-points): 12 s on 16 vCPUs (AMD EPYC).", "r²SCAN single point with electric field gradients (4 atoms, 6,300 k-points): 20 s on 4 vCPUs (AMD EPYC).", "r²SCAN single point (4 atoms, 3,528 k-points): 17 s on 4 vCPUs (AMD EPYC).", "Together these used 5.7 vCPU-minutes."]}}